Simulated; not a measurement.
{"formula": "Ca3Al3SbSi2O14", "space_group": "P321", "property": "Seebeck coefficient against doping and temperature", "of": {"carriers": "holes"}, "method": {"name": "Boltzmann equation at a constant relaxation time, on r²SCAN's bands with spin–orbit coupling", "program": "The DFT code and BoltzTraP2 26.3.1", "known_error": "In our only tests with gaps over 1 eV in r²SCAN, on three oxides and TiCoSb, whose gaps reach 2.2 eV, it fell short of all 14 measured coefficients, typically by a third."}, "notes": ["BoltzTraP2 interpolated the bands from 52 k-points that symmetry leaves distinct, and misses further points near the edges by about 2 meV.", "Each mass is that of one parabolic band with as many holes and the same conductivity or Seebeck coefficient.", "The values without an axis are for grains of all orientations side by side.", "While one sign of carrier conducts, the coefficient depends on how the relaxation time changes with energy, and not on its length. The second set of values has scattering in proportion to the density of states, which in doped crystals missed measurements by more, nearly always falling short, and sometimes had the wrong sign.", "Doping only moves the Fermi level in the static crystal's bands, which is crude at 10²¹ per cm³. Phonon drag and polarons are left out, and whether the crystal can be so doped or so heated isn't calculated.", "The remaining notes are on the crystal's structure and ground state.", "The gap in r²SCAN is typically 20 to 30% too narrow, by our tests."], "caution": "Some of these results are doubtful; see the notes after them.", "structure": {"cell": {"a": 8.019, "c": 4.92}, "sites": [["Ca", "3e", 0.4254, 0, 0], ["Al", "3f", 0.7441, 0, 0.5], ["Sb", "1a", 0, 0, 0], ["Si", "2d", "1/3", "2/3", 0.4586], ["O", "2d", "1/3", "2/3", 0.7836], ["O", "6g", 0.0928, 0.227, 0.7608], ["O", "6g", 0.1562, 0.6849, 0.323]], "relaxed_in": "r²SCAN", "starting_structure": "a calculated one from the Materials Cloud three-dimensional crystals database, as copied in the data set Massive Atomic Diversity"}, "values": {"net_doping_per_cm3": [1e+18, 1e+19, 1e+20, 1e+21], "seebeck_coefficient_microvolt_per_K": {"300 K": [757, 559, 362, 171], "600 K": [827, 628, 430, 234], "900 K": [862, 664, 465, 268]}, "seebeck_coefficient_with_scattering_by_density_of_states_microvolt_per_K": {"300 K": [696, 498, 303, 134], "600 K": [793, 595, 397, 205], "900 K": [839, 641, 442, 247]}, "seebeck_coefficient_by_axis_microvolt_per_K": {"a": {"300 K": [745, 546, 349, 156], "600 K": [819, 621, 423, 228], "900 K": [863, 665, 466, 270]}, "c": {"300 K": [770, 572, 375, 186], "600 K": [833, 635, 436, 238], "900 K": [861, 663, 464, 266]}}, "conductivity_over_relaxation_time_1e18_per_ohm_m_s": {"300 K": [0.0036, 0.036, 0.35, 3.1], "600 K": [0.0025, 0.025, 0.25, 2.3], "900 K": [0.0019, 0.019, 0.19, 1.9]}, "conductivity_over_relaxation_time_by_axis_1e18_per_ohm_m_s": {"a": {"300 K": [0.0027, 0.027, 0.26, 2.3], "600 K": [0.0017, 0.017, 0.17, 1.6], "900 K": [0.0013, 0.013, 0.13, 1.2]}, "c": {"300 K": [0.0054, 0.053, 0.53, 4.9], "600 K": [0.004, 0.04, 0.4, 3.9], "900 K": [0.0032, 0.032, 0.32, 3.1]}}, "fermi_level_below_the_valence_band_top_eV": {"300 K": [-0.17, -0.11, -0.05, 0.02], "600 K": [-0.39, -0.28, -0.16, -0.03], "900 K": [-0.64, -0.46, -0.28, -0.09]}, "conductivity_mass_in_electron_masses": {"300 K": [7.9, 7.9, 8.0, 9.0], "600 K": [11, 11, 11, 12], "900 K": [14, 14, 15, 15]}, "seebeck_mass_in_electron_masses": {"300 K": [7.7, 7.7, 7.7, 7.4], "600 K": [6.6, 6.6, 6.6, 6.4], "900 K": [5.8, 5.8, 5.8, 5.6]}, "highest_power_factor_over_relaxation_time_1e10_W_per_m_K2_s": {"300 K": 9.2, "600 K": 13, "900 K": 13}, "doping_at_that_power_factor_per_cm3": {"300 K": 9e+20, "600 K": 1e+21, "900 K": 1e+21}, "seebeck_coefficient_at_that_power_factor_microvolt_per_K": {"300 K": 178, "600 K": 234, "900 K": 268}, "gap_of_these_bands_eV": 4.89}, "ground_state": {"method": "r²SCAN", "program": "dft", "energy_above_hull_meV_per_atom": 3, "magnetic_order": "none"}, "notes_on_the_results": {"notes": ["The holes are so heavy that they may hop rather than move in bands, which the calculation assumes.", "The bands have a gap of 4.89 eV, against a gap of 4.89 eV without spin–orbit coupling.", "Within 0.3 eV of their top, the valence bands have maxima at a point near k = (0, 0, 0.35) (2 valleys), at A (one valley, 0.04 eV lower), at M (one valley, in one spin–orbit branch, 0.11 eV lower), at a point near k = (0, 0, 0.07) (2 valleys, in one spin–orbit branch, 0.16 eV lower) and further off at other points. Here k is in the reciprocal axes of the conventional cell. Valleys with a barrier of under 15 meV between them count as one. Where the coupling parts the spins, a valley that is named for a point may lie beside it.", "The highest power factor is sought among the dopings of 10¹⁷ to 10²¹ per cm³ that give the coefficient the carriers' own sign, and leave the Fermi level within 0.5 eV of the gap. At 600 and 900 K it is still rising at one of those limits."]}, "run_times": {"this_property": ["r²SCAN+SOC single point with band energies, 3 runs (23 atoms, 36 k-points): from 15 s (bands at 3 k-points) to 50 s (bands at 58 k-points) on 16 vCPUs (AMD EPYC), summing to 98 s.", "BoltzTraP2, band interpolation and Boltzmann transport (23 atoms, 30 bands, 52 irreducible k-points): 8 s on 4 vCPUs (Intel Xeon).", "BoltzTraP2, band interpolation and search for valleys (23 atoms, 30 bands, 52 irreducible k-points): 2 s on 4 vCPUs (Intel Xeon).", "Together these used 27 vCPU-minutes."]}}